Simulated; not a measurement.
{"film": "amorphous InGaZnO₄ (cooled at 3 K/ps)", "atoms_in_a_cell": {"In": 24, "Ga": 24, "Zn": 24, "O": 96}, "method": "Plane-wave PAW calculations in our DFT code, on periodic amorphous cells of about 72 metal atoms, which a learned potential quenched and r²SCAN relaxed. The other methods are single points there, and the nuclei are at rest. DD-PBE0 has 1/ε∞ of exact exchange, and HISS is a double range-separated hybrid. DD-RSH-CAM has Thomas and Fermi's range here, counting the d shells, which isn't fitted to ε(q) as the published method's is. In the gaps that share is 0.275 and that range 1.29 Å⁻¹, while for ε∞ DD-PBE0's share is 1.11 over r²SCAN's ε∞ of the cell. The structures are from the one k-point (¼, ¼, ¼), and the levels and masses from a 2×2×2 mesh that includes Γ. Permittivities are by perturbation theory, with the field on a shifted 2×2×2 mesh. The middle of the smooth cutoff is at 540 eV, or 510 in the hybrids and 570 in TASK, and the ageing's trials were at 330.", "film's_making": "The film is modelled by 8 cubic, periodic and stoichiometric cells of 168 atoms, with no surface and no hydrogen of their own. A learned potential cooled each from a melt, at 3 K/ps from 1,900 to 700 K, at no pressure. r²SCAN relaxed the cells to zero pressure, though a cube keeps a shear stress of about 1 GPa, and aged them: it put a vacancy (neutral, and +2) or a proton at each O, or a hydride beside each metal atom, relaxed, undid that and relaxed again, and kept any form that was over 0.04 eV lower with no O–O or metal–metal bond. A wider search can still find lower ones. A sputtered or ALD film isn't made so, and its structure may differ.", "definitions": "The gap is from the highest filled level to the lowest empty one. The former is a localised tail state, so it isn't a Tauc gap. An edge's zero is the electrostatic potential within 0.5 Å of the O nuclei, less the free atom's, as a mean. It depends on the PAW datasets, so only changes between films in one method mean anything. Those aren't band offsets, since the zero moves with O's neighbours, as a core level does. The mass is the mean of three at the conduction band's minimum, with no carriers. The ions' part is harmonic and at fixed strain, and one soft mode can raise it greatly, so a film's is its cells' median. A metal atom is bonded to each O within 2.65 Å for In, 2.4 for Ga and 2.5 for Zn. The number of atoms that a state is spread over is the inverse of the sum of their shares' squares. Bragg strength is the mean of the three largest |⟨exp(ik·r)⟩|², and crystal-like atoms are counted by Steinhardt's q₆, each for the more ordered of the cations and the anions. A cell that passed 0.35 or 25% was dropped.", "known_errors": "In one cell of InGaZnO₄, Γ alone gave gaps within 0.05 eV (1.1%) of this mesh's in r²SCAN, TASK, HSE06, PBE0, DD-RSH-CAM and G₀W₀, and finer meshes raised r²SCAN's ε∞ by 0.4%. G₀W₀'s gap there, at Γ, was 21% wider from HSE06 than from r²SCAN. Before any ageing, eight cells of InGaZnO₄ that were three times as large had mean gaps at Γ 11 ± 4% narrower in r²SCAN and 7 ± 2% in HSE06 than eight of this size (with standard errors). So the gap isn't converged in size, probably since a larger cell holds a deeper tail state. In r²SCAN those cells were 1.3 ± 0.8% denser, and their mean bonds 0.1 to 0.2% longer. For ten cells drawn at random across the films, r²SCAN in VASP (at 600 eV, with its own PAW datasets) gave gaps at Γ 1.2 to 2.7% narrower than our DFT code's, and pressures of 0.8 to 1.1 GPa, which our DFT code's stiffnesses turn into 0.8 to 1.2% more volume. With harder datasets, at 750 eV and Γ alone, one of them had −0.6 GPa.", "lab_check": "Against measured films, r²SCAN's densities of InGaZnO₄, In₂O₃ and Ga₂O₃ were 2.3% off and the peaks of six bond lengths 0.9% (root mean squares), within our bars of 5 and 2%. Ten measured gaps, of eight compositions from In:Ga:Zn 1:0:1 to Ga₂O₃, were compared with the nearest of ours. On average HSE06's were 21% too narrow, which misses our bar of 15%, r²SCAN's 56%, TASK's 25% and those of G₀W₀ on r²SCAN 6%, while HISS's were 8% too wide, DD-PBE0's 9% and DD-RSH-CAM's 34%. A measured gap is an extrapolated onset, which leaves out the tail states that set these. HSE06's changes with composition were off by 18% of the measured changes (0.14 eV), within our bar of 50%. With no bar set, for InGaZnO₄ and Ga₂O₃ the root of DD-PBE0's ε∞ was 3 to 5% under the refractive index at 620 to 980 nm, and that ε∞ with the ions' part was 1 and 10% over the static permittivity. The masses and edges weren't checked.", "cell": 2, "structure_in_r²SCAN": {"cube's_side_Å": 12.9457, "positions_Å": ["In 0.766 6.819 11.686", "In 4.285 2.435 1.558", "In 0.358 7.084 5.354", "In 11.127 8.391 0.122", "In 7.096 9.088 7.127", "In 1.168 6.811 1.956", "In 5.511 5.391 6.885", "In 9.299 12.421 9.292", "In 8.364 6.066 9.099", "In 7.683 4.701 4.147", "In 6.501 7.655 4.372", "In 6.343 5.903 1.463", "In 1.615 1.810 8.753", "In 2.228 10.417 0.778", "In 9.604 2.903 11.528", "In 12.945 11.957 8.363", "In 11.501 9.130 7.708", "In 8.059 10.851 12.539", "In 2.137 9.602 6.375", "In 11.662 10.452 10.859", "In 0.135 1.608 5.626", "In 6.832 0.759 11.522", "In 3.047 12.815 5.889", "In 2.091 6.603 8.171", "Ga 3.879 2.715 6.176", "Ga 4.358 8.846 9.099", "Ga 1.227 3.418 3.080", "Ga 3.979 4.923 3.842", "Ga 12.702 3.821 10.745", "Ga 4.627 12.431 0.662", "Ga 11.873 9.146 3.101", "Ga 9.320 9.651 4.855", "Ga 1.534 12.579 11.519", "Ga 8.610 9.251 10.037", "Ga 10.411 12.434 6.300", "Ga 4.962 1.372 8.962", "Ga 3.281 8.070 3.518", "Ga 7.731 2.815 9.357", "Ga 9.807 0.569 0.976", "Ga 5.851 0.879 4.021", "Ga 9.425 3.735 1.612", "Ga 6.271 7.647 11.749", "Ga 9.741 6.767 5.844", "Ga 8.632 8.536 1.941", "Ga 11.243 7.002 10.058", "Ga 4.889 5.699 9.764", "Ga 12.010 4.830 0.965", "Ga 9.408 3.842 6.757", "Zn 3.372 7.930 0.054", "Zn 3.466 4.873 0.043", "Zn 11.064 12.120 3.684", "Zn 6.062 11.748 8.241", "Zn 6.200 3.958 11.991", "Zn 6.861 2.258 6.399", "Zn 3.064 11.733 8.725", "Zn 1.941 0.454 2.602", "Zn 1.668 9.316 10.288", "Zn 3.082 3.148 10.981", "Zn 1.028 2.414 0.282", "Zn 11.842 0.869 11.269", "Zn 1.087 11.268 3.985", "Zn 9.277 1.693 4.265", "Zn 11.380 4.348 4.297", "Zn 7.207 1.761 1.255", "Zn 11.957 5.349 7.397", "Zn 5.799 9.331 1.609", "Zn 4.668 11.398 11.009", "Zn 12.354 11.461 0.988", "Zn 4.498 10.869 3.560", "Zn 7.407 11.831 5.388", "Zn 8.989 6.072 12.386", "Zn 11.119 1.983 8.353", "O 3.481 10.276 9.982", "O 12.311 9.513 1.373", "O 8.436 6.614 4.578", "O 8.712 4.178 10.098", "O 6.126 2.441 10.136", "O 8.571 1.271 10.256", "O 5.692 5.645 3.573", "O 8.288 2.697 7.644", "O 12.836 3.851 12.580", "O 6.086 2.159 2.762", "O 1.576 12.676 9.645", "O 1.998 9.003 12.210", "O 5.951 11.607 12.379", "O 11.378 7.047 8.260", "O 3.860 5.549 8.276", "O 12.095 8.238 11.201", "O 8.220 12.931 0.223", "O 0.250 11.359 12.157", "O 5.222 2.475 7.463", "O 9.464 11.510 4.944", "O 1.890 7.348 10.053", "O 9.116 5.621 7.190", "O 12.239 10.624 4.118", "O 11.167 3.589 7.276", "O 2.281 1.916 6.720", "O 0.853 5.716 6.860", "O 12.770 7.589 3.427", "O 9.951 9.051 3.216", "O 4.351 1.327 5.020", "O 12.426 6.638 0.510", "O 7.657 2.774 12.559", "O 5.226 7.844 0.335", "O 6.448 5.314 8.841", "O 6.007 7.357 6.360", "O 4.329 10.743 1.556", "O 10.181 10.195 12.353", "O 5.045 7.531 10.300", "O 1.817 11.516 7.186", "O 4.462 4.636 11.171", "O 0.575 4.850 2.177", "O 7.983 8.127 8.711", "O 11.390 2.609 10.207", "O 2.307 8.023 5.045", "O 11.050 0.729 4.980", "O 2.287 6.308 0.103", "O 5.690 12.780 9.881", "O 7.534 1.034 5.034", "O 8.179 11.108 10.346", "O 4.921 8.871 3.539", "O 3.399 1.731 9.776", "O 0.719 1.219 11.766", "O 9.488 7.404 0.807", "O 3.113 12.028 12.347", "O 2.407 8.589 1.942", "O 7.921 4.601 2.121", "O 7.652 10.010 1.444", "O 7.089 7.633 2.351", "O 3.115 3.457 3.102", "O 5.459 1.152 0.173", "O 11.495 11.202 7.080", "O 12.825 1.102 7.688", "O 11.359 12.423 9.992", "O 10.043 4.484 12.936", "O 6.796 4.120 5.846", "O 9.913 0.560 7.674", "O 4.348 12.722 7.658", "O 3.006 6.284 3.098", "O 3.787 0.441 2.100", "O 0.161 10.058 9.307", "O 10.304 9.631 9.394", "O 0.139 3.373 4.602", "O 12.391 5.612 10.487", "O 5.921 12.002 4.145", "O 3.957 4.468 5.642", "O 11.375 5.961 5.446", "O 9.524 6.885 10.675", "O 3.091 8.442 7.843", "O 2.891 2.996 12.925", "O 0.246 8.730 6.604", "O 7.563 8.887 11.550", "O 9.146 1.914 2.199", "O 7.497 9.477 5.072", "O 10.012 8.579 6.181", "O 2.914 10.932 4.744", "O 1.357 3.524 9.908", "O 10.957 4.296 2.418", "O 9.486 3.570 4.884", "O 7.003 5.975 12.257", "O 5.593 9.861 8.288", "O 10.896 12.360 1.835", "O 5.143 4.337 0.853", "O 0.857 1.923 2.107", "O 1.168 11.669 2.023", "O 7.662 11.340 7.261", "O 1.330 0.240 4.586", "O 10.682 1.512 12.659"], "greatest_shear_stress_from_being_held_cubic_GPa": 1.0}, "network_in_r²SCAN": {"percent_of_atoms_by_their_number_of_bonds": {"In": {"4": 8, "5": 42, "6": 46, "7": 4}, "Ga": {"4": 88, "5": 12}, "Zn": {"4": 83, "5": 17}, "O": {"3": 56, "4": 44}}, "bonds'_quartiles_Å": {"In–O": [2.094, 2.164, 2.214], "Ga–O": [1.828, 1.856, 1.894], "Zn–O": [1.944, 1.981, 2.052]}, "percent_of_linked_polyhedra_that_share": {"a corner": 82, "an edge": 17, "a face": 0}, "radius_of_a_cell's_widest_void_to_the_nuclei_Å": 2.6, "Bragg_strength": 0.16, "percent_of_crystal-like_atoms": 1, "mean_Bader_charges_e": {"In": 1.95, "Ga": 1.94, "Zn": 1.31, "O": -1.3}}, "edge_states_in_HSE06": {"highest_filled": {"atoms_that_it_is_spread_over": 12, "percent_on": {"In": 1, "Ga": 1, "Zn": 16, "O": 81}}, "lowest_empty": {"atoms_that_it_is_spread_over": 151, "percent_on": {"In": 21, "Ga": 13, "Zn": 15, "O": 51}}}, "warnings_on_these_values": ["permittivities: soft_polar_mode"], "values": {"gap, in eV": {"r²SCAN": 1.56, "TASK": 2.55, "HSE06": 2.73, "HISS": 3.66, "DD-PBE0": 3.67, "DD-RSH-CAM": 4.51, "G₀W₀ on r²SCAN": 3.28}, "valence edge against a reference at the O atoms, in eV": {"r²SCAN": -10.27, "TASK": -10.77, "HSE06": -11.14, "HISS": -12.17, "DD-PBE0": -11.74, "DD-RSH-CAM": -12.59}, "conduction edge against a reference at the O atoms, in eV": {"r²SCAN": -8.71, "TASK": -8.22, "HSE06": -8.41, "HISS": -8.51, "DD-PBE0": -8.06, "DD-RSH-CAM": -8.08}, "electron's effective mass, in m₀": {"r²SCAN": 0.241, "TASK": 0.296, "HSE06": 0.266}, "optical permittivity ε∞": {"r²SCAN": 3.95, "DD-PBE0": 3.55}, "ions' part of the static permittivity": {"r²SCAN": 8.4}, "density, in g/cm³": {"r²SCAN": 5.77}, "mean In–O bond, in Å": {"r²SCAN": 2.171}, "mean Ga–O bond, in Å": {"r²SCAN": 1.87}, "mean Zn–O bond, in Å": {"r²SCAN": 2.01}, "mean number of bonds of In": {"r²SCAN": 5.46}, "mean number of bonds of Ga": {"r²SCAN": 4.12}, "mean number of bonds of Zn": {"r²SCAN": 4.17}, "mean number of bonds of O": {"r²SCAN": 3.44}}, "ageing_in_r²SCAN": {"trials": 414, "of_which_lowered_the_cell": 4, "lower_forms_taken": 2, "each_cell's_fall_in_energy_eV": [0.25], "like_trials_afterwards_at_random_sites": 24, "falls_of_over_0.04_eV_in_those": []}, "note_on_the_runs": "A run of the ageing, or of its test, holds dozens to hundreds of relaxations, of which only the longest gives the steps and atoms below. A figure in a warning there is one run's.", "run_times": ["anneals by molecular dynamics, and relaxations with a learned potential, and not DFT, 35 runs (168 atoms): 156 to 1,033 s each on one shared H100.", "r²SCAN relaxation of the atoms and the volume, in our DFT code, 2 runs (168 atoms): 12 to 14 s each on one H200.", "r²SCAN relaxations that age the cell, in our DFT code, 2 runs (169 atoms): 117 to 1,210 s each on one H200.", "permittivities by perturbation theory, in r²SCAN and then DD-PBE0, in our DFT code (168 atoms): 168 s on one H200.", "single points in r²SCAN, TASK, HSE06, HISS, DD-PBE0, DD-RSH-CAM, with the search for lower states, in our DFT code (168 atoms): 186 s on one H200.", "G₀W₀ on r²SCAN, in our DFT code (168 atoms): 36 s on one H200.", "effective masses by perturbation theory, in r²SCAN, TASK and HSE06, in our DFT code (168 atoms): 22 s on one H200.", "r²SCAN relaxations that test the cell's ageing, in our DFT code (167 atoms): 93 s on one H200."]}